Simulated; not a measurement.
{"material": "MgCl₂ on ZrS₂, antiparallel", "series": ["One layer on ZrS₂, antiparallel, on a common lattice: the upper layer changes", "MgCl₂ on one layer, antiparallel, on a common lattice: the lower layer changes"], "method": "Plane-wave PAW DFT in VASP, with static nuclei and a dipole correction, for a free-standing stack. It's relaxed in r²SCAN+rVV10 at 380 eV and 12×12 k-points, and again in each of rev-vdW-DF2, optB86b-vdW and LDA, on that method's own lattice. The layers are strained to one lattice, at which their tensions cancel, so there is no moiré. HSE06-D3(BJ) gives single points on the r²SCAN+rVV10 structures, at 350 eV and 9×9 k-points. Levels are generalised Kohn–Sham ones, on the mesh and the lines of symmetry, or for HSE06 on its mesh and at the main method's edges and valleys. Spin–orbit coupling is left out unless it's named, and starts with spin were tried in r²SCAN+rVV10. Each layer's type of structure is assumed, and it may never have been made in that form. The whole upper layer is shifted along the cell's long diagonal, and at each shift only its mean place in the plane is held. Each stacking keeps its symmetry, which in the hollows is threefold. Barriers and stresses are read from a Fourier series through those energies and slopes. Real bilayers switch by moving their walls, so the barrier gives no coercive field. The FFT grids are set by hand, so that compared runs share them, and VASP warns wherever one is under its accurate size.", "definitions": "In the eclipsed stacking the facing anions lie over each other, and the hollow ones are a third and two thirds of the cell's long diagonal from it. A stacking's letters are its planes' sites from the bottom, with capitals for the anions and a space between layers. Two layers are parallel if the sites run the same way from the first plane of each to its second. The binding energy is against the layers alone on the same lattice, per area of one interface, and a spacing is between the facing planes of atoms. The potential's step is the electrostatic potential in the vacuum above less that below, and so is positive where the dipole points up. An electron's vacuum level is that much higher below than above. The polarisation is the dipole per area, which is ε₀ times the step. The moved electrons are those that cross the middle of a gap as the layers are put together.", "known_errors": ["Against measurements, r²SCAN+rVV10's mean absolute error, as a share of their mean, is 16% for the steps of BN's and four dichalcogenides' parallel stacks of 2 to 6 layers (chiefly Wang et al., arXiv:2108.07659, and Cao et al., arXiv:2407.20303; 14 values, mostly too low; 18% in changes between like cases, with 13 of 16 the right way; mark met); 2.8% for a BN bilayer's steps up to 1.7 GPa (arXiv:2609.30491; 5 values, mostly too high; 13% in changes between like cases, with 10 of 10 the right way; mark met); 6% for the splittings at K between the layers of WSe₂ (2 values; 36% in changes between like cases, with 1 of 1 the right way; mark met); 7% for bilayers' shear modes (10 values, mostly too low; 29% in changes between like cases, with 4 of 4 the right way; mark met); 6% for their breathing modes (7 values, mostly too low; 48% in changes between like cases, with 5 of 5 the right way; mark met); 51% for a shear wall's width in WS₂ (Weston et al., arXiv:1911.12664, who don't define it; 1 value, too high; mark missed); 0.3% for hexagonal layers' lattice constants, against their bulk crystals' (11 values, mostly too high; 2.2% in changes between like cases, with 53 of 53 the right way; mark met); 1.6% for the distances between layers' middles, against their bulk crystals' (13 values, mostly too high; 3.4% in changes between like cases, with 67 of 67 the right way; mark met). The marks are our own, and were set beforehand.", "Barriers and binding energies weren't checked against measurements. In an early sample of these bilayers, the bridge's energy differs from the RPA's by 6% (40 cases, and 30% at worst) in r²SCAN+rVV10, and by 77% (40 cases, mostly above, and 124% at worst) in HSE06-D3(BJ). Neither the RPA nor HSE06-D3(BJ) has its own spacings, on which that energy depends steeply.", "The LDA has no long-range dispersion. Its binding energies in an early sample of bilayers differ from r²SCAN+rVV10's by 34% (144 cases, mostly below, and 50% at worst).", "In an early sample, Quantum ESPRESSO differs from VASP by 7% (47 cases, mostly below, and at worst −9.9 against +1.9 mV) in the step, and 11% (56 cases, mostly below, and 18% at worst) in the bridge's energy. Each such percentage is the sum of the differences' sizes over the sum of the values'. A later case can differ by more than the sample's worst.", "A Janus layer's own step differs between the codes through Quantum ESPRESSO's potentials, which were made for PBE. In one MoSSe layer its step is 11% under VASP's with PseudoDojo's and 5% over with SG15's, while harder potentials move VASP's by under 2%.", "Band edges and gaps weren't checked against measurements. These methods' gaps, HSE06's included, are usually under a free layer's quasiparticle gap."], "layers_from_the_bottom": [{"layer": "ZrS₂", "structure": "octahedral (T)", "r²SCAN+rVV10": {"own_lattice_constant_A": 3.677, "strain_percent": -0.63, "size_of_its_own_step_V": 0.0}}, {"layer": "MgCl₂", "structure": "octahedral (T)", "r²SCAN+rVV10": {"own_lattice_constant_A": 3.613, "strain_percent": 1.13, "size_of_its_own_step_V": 0.0}}], "symmetry": "The two hollow stackings aren't related by symmetry, so they can differ in energy, and their dipoles needn't be opposite.", "lattice_constant_A": {"r²SCAN+rVV10": 3.654, "rev-vdW-DF2": 3.65, "optB86b-vdW": 3.644, "LDA": 3.59}, "binding_energy_in_the_lower_hollow_meV_per_A2": {"r²SCAN+rVV10": 13.18, "LDA": 8.52}, "stackings": {"first hollow": {"sites": "AbC AcB", "spacing_A": {"r²SCAN+rVV10": 3.089, "rev-vdW-DF2": 3.042, "optB86b-vdW": 3.046, "LDA": 2.912}, "potential's_step_mV": {"r²SCAN+rVV10": 79.2, "rev-vdW-DF2": 95.9, "optB86b-vdW": 94.1, "LDA": 122.2, "HSE06-D3(BJ)": 54.8}, "upward_force_left_on_the_upper_layer_eV_per_A_per_cell": {"HSE06-D3(BJ)": -0.059}, "electrons_moved_up_1e12_per_cm2": {"r²SCAN+rVV10": [-2.06]}, "shear_mode_of_rigid_layers_per_cm": {"r²SCAN+rVV10": 20.1, "rev-vdW-DF2": 20.1, "optB86b-vdW": 20.2, "LDA": 21.3}, "breathing_mode_of_rigid_layers_per_cm": {"r²SCAN+rVV10": 41.2, "rev-vdW-DF2": 42.1, "optB86b-vdW": 42.2, "LDA": 43.4}, "gap_eV": {"r²SCAN+rVV10": 1.455, "rev-vdW-DF2": 1.083, "rev-vdW-DF2 with spin–orbit coupling": 1.039, "optB86b-vdW": 1.077, "LDA": 0.886, "HSE06": 1.942}, "valence_and_conduction_edges_against_the_vacuum_above_eV": {"r²SCAN+rVV10": [-6.694, -5.239], "rev-vdW-DF2": [-6.49, -5.407], "rev-vdW-DF2 with spin–orbit coupling": [-6.447, -5.407], "optB86b-vdW": [-6.452, -5.375], "LDA": [-6.352, -5.466], "HSE06": [-7.016, -5.074]}, "their_places": {"r²SCAN+rVV10": ["Γ, with 100% and 0% on the layers from the bottom", "M, with 100% and 0% on the layers from the bottom"], "rev-vdW-DF2 with spin–orbit coupling": ["Γ, with 100% and 0% on the layers from the bottom", "M, with 100% and 0% on the layers from the bottom"], "HSE06": ["Γ, with 100% and 0% on the layers from the bottom", "M, with 100% and 0% on the layers from the bottom"]}}, "second hollow": {"sites": "AbC BaC", "energy_over_the_first_hollow_meV_per_cell": {"r²SCAN+rVV10": 7.11, "rev-vdW-DF2": 8.25, "optB86b-vdW": 8.01, "LDA": 12.24, "HSE06-D3(BJ)": 9.35}, "spacing_A": {"r²SCAN+rVV10": 3.148, "rev-vdW-DF2": 3.103, "optB86b-vdW": 3.105, "LDA": 2.994}, "potential's_step_mV": {"r²SCAN+rVV10": 72.6, "rev-vdW-DF2": 80.1, "optB86b-vdW": 79.5, "LDA": 88.1, "HSE06-D3(BJ)": 54.9}, "upward_force_left_on_the_upper_layer_eV_per_A_per_cell": {"HSE06-D3(BJ)": -0.06}, "electrons_moved_up_1e12_per_cm2": {"r²SCAN+rVV10": [-1.76]}, "shear_mode_of_rigid_layers_per_cm": {"r²SCAN+rVV10": 16.8, "rev-vdW-DF2": 16.4, "optB86b-vdW": 16.7, "LDA": 15.5}, "breathing_mode_of_rigid_layers_per_cm": {"r²SCAN+rVV10": 39.8, "rev-vdW-DF2": 40.8, "optB86b-vdW": 41.1, "LDA": 40.9}, "gap_eV": {"r²SCAN+rVV10": 1.45, "rev-vdW-DF2": 1.078, "rev-vdW-DF2 with spin–orbit coupling": 1.034, "optB86b-vdW": 1.073, "LDA": 0.878, "HSE06": 1.938}, "valence_and_conduction_edges_against_the_vacuum_above_eV": {"r²SCAN+rVV10": [-6.694, -5.244], "rev-vdW-DF2": [-6.499, -5.421], "rev-vdW-DF2 with spin–orbit coupling": [-6.455, -5.42], "optB86b-vdW": [-6.46, -5.387], "LDA": [-6.375, -5.497], "HSE06": [-7.011, -5.073]}, "their_places": {"r²SCAN+rVV10": ["Γ, with 100% and 0% on the layers from the bottom", "M, with 100% and 0% on the layers from the bottom"], "rev-vdW-DF2 with spin–orbit coupling": ["Γ, with 100% and 0% on the layers from the bottom", "M, with 100% and 0% on the layers from the bottom"], "HSE06": ["Γ, with 100% and 0% on the layers from the bottom", "M, with 100% and 0% on the layers from the bottom"]}}, "bridge": {"sites": "midway between the hollows", "energy_over_the_first_hollow_meV_per_cell": {"r²SCAN+rVV10": 14.39, "LDA": 16.12, "HSE06-D3(BJ)": 18.98}, "spacing_A": {"r²SCAN+rVV10": 3.207, "LDA": 3.051}, "potential's_step_mV": {"r²SCAN+rVV10": 81.7, "LDA": 117.1, "HSE06-D3(BJ)": 61.1}, "upward_force_left_on_the_upper_layer_eV_per_A_per_cell": {"HSE06-D3(BJ)": -0.056}}, "eclipsed": {"sites": "AbC CbA", "energy_over_the_first_hollow_meV_per_cell": {"r²SCAN+rVV10": 56.45, "rev-vdW-DF2": 55.42, "optB86b-vdW": 58.07, "LDA": 47.59, "HSE06-D3(BJ)": 77.55}, "spacing_A": {"r²SCAN+rVV10": 3.657, "rev-vdW-DF2": 3.579, "optB86b-vdW": 3.575, "LDA": 3.496}, "potential's_step_mV": {"r²SCAN+rVV10": 89.4, "rev-vdW-DF2": 117.8, "optB86b-vdW": 118.1, "LDA": 138.7, "HSE06-D3(BJ)": 71.7}, "upward_force_left_on_the_upper_layer_eV_per_A_per_cell": {"HSE06-D3(BJ)": -0.054}}}, "sliding_between_the_hollows": {"change_in_the_step_from_the_first_to_the_second_mV": {"r²SCAN+rVV10": -6.5, "rev-vdW-DF2": -15.9, "optB86b-vdW": -14.6, "LDA": -34.1, "HSE06-D3(BJ)": 0.1}, "half_the_change_in_polarisation_pC_per_m": {"r²SCAN+rVV10": 0.029, "rev-vdW-DF2": 0.07, "optB86b-vdW": 0.065, "LDA": 0.151, "HSE06-D3(BJ)": 0.001}, "methods_agree_on_that_change's_sign": "too small to tell in some", "methods_agree_on_the_lower_hollow": "yes", "barrier_from_the_lower_hollow_meV_per_cell": {"r²SCAN+rVV10": 14.61, "LDA": 16.9}, "barrier_from_the_lower_hollow_meV_per_A2": {"r²SCAN+rVV10": 1.264, "LDA": 1.514}, "barrier_from_the_higher_hollow_meV_per_cell": {"r²SCAN+rVV10": 7.5, "LDA": 4.67}, "largest_shear_stress_out_of_the_lower_hollow_MPa": {"r²SCAN+rVV10": 278.0, "rev-vdW-DF2": 281.0, "optB86b-vdW": 286.0, "LDA": 321.0}}, "r²SCAN+rVV10_along_the_long_diagonal": {"shift_from_the_eclipsed_stacking_A": [0.0, 1.055, 2.109, 2.637, 3.164, 3.692, 4.219, 5.274], "energy_meV_per_cell": [56.45, 36.03, 0.0, 7.48, 14.39, 11.94, 7.11, 37.05], "spacing_A": [3.657, 3.423, 3.089, 3.153, 3.207, 3.185, 3.148, 3.435], "potential's_step_mV": [89.4, 90.5, 79.2, 81.5, 81.7, 77.1, 72.6, 87.7]}, "r²SCAN+rVV10_structure_in_the_first_hollow": {"cell_A": [[3.1641, -1.8268, 0.0], [3.1641, 1.8268, 0.0], [0.0, 0.0, 23.0]], "fractional_positions": {"S": "0.0000 0.0000 0.3108; 0.6667 0.6667 0.4372", "Zr": "0.3333 0.3333 0.3740", "Cl": "0.0000 0.0000 0.5714; 0.3333 0.3333 0.6891", "Mg": "0.6667 0.6667 0.6303"}}, "run_times": ["r²SCAN+rVV10 relaxation in VASP, 15 runs (3 to 6 atoms): 38 to 430 s each on 8 vCPUs (AMD EPYC, Intel Xeon).", "r²SCAN+rVV10 relaxation in VASP, 6 runs (6 atoms): 272 to 376 s each on 16 vCPUs (AMD EPYC, Intel Xeon).", "r²SCAN+rVV10 single point and bands in VASP, 2 runs (6 atoms): 123 to 183 s each on 16 vCPUs (AMD EPYC).", "r²SCAN+rVV10 single points in VASP, 2 runs (6 atoms): 280 to 319 s each on 8 vCPUs (AMD EPYC).", "rev-vdW-DF2 relaxation in VASP, 18 runs (3 to 6 atoms): 31 to 344 s each on 8 vCPUs (AMD EPYC, Intel Xeon).", "rev-vdW-DF2 single point and bands in VASP, 2 runs (6 atoms): 96 to 148 s each on 8 vCPUs (AMD EPYC).", "rev-vdW-DF2 single point and bands with spin–orbit coupling in VASP, 2 runs (6 atoms): 242 to 515 s each on 16 vCPUs (AMD EPYC, Intel Xeon).", "rev-vdW-DF2 single points in VASP, 2 runs (6 atoms): 193 to 209 s each on 8 vCPUs (AMD EPYC).", "optB86b-vdW relaxation in VASP, 18 runs (3 to 6 atoms): 28 to 439 s each on 8 vCPUs (AMD EPYC, Intel Xeon).", "optB86b-vdW single point and bands in VASP, 2 runs (6 atoms): 158 to 212 s each on 8 vCPUs (AMD EPYC).", "optB86b-vdW single points in VASP, 2 runs (6 atoms): 186 to 288 s each on 8 vCPUs (AMD EPYC).", "LDA relaxation in VASP, 18 runs (3 to 6 atoms): 12 to 425 s each on 8 vCPUs (AMD EPYC, Intel Xeon).", "LDA single point and bands in VASP, 2 runs (6 atoms): 77 to 155 s each on 8 vCPUs (AMD EPYC, Intel Xeon).", "LDA single points in VASP, 2 runs (6 atoms): 213 to 220 s each on 8 vCPUs (AMD EPYC).", "HSE06-D3(BJ) single point in VASP, 4 runs (6 atoms): 458 to 1,522 s each on 32 vCPUs (AMD EPYC, Intel Xeon).", "r²SCAN+rVV10 single points with spin in VASP, 2 runs (6 atoms): 214 to 224 s each on 8 vCPUs (AMD EPYC).", "r²SCAN+rVV10 single points of the layers, together and alone, in VASP, 2 runs (6 atoms): 194 to 226 s each on 8 vCPUs (AMD EPYC)."]}